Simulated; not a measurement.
{"formula": "Tl2ZnGeS4", "space_group": "I-42m", "property": "effective masses", "method": {"name": "r²SCAN+rVV10 without spin–orbit coupling or phonons, as the bare bands' conductivity masses, averaged over each edge's carriers at 300 K", "program": "The DFT code and BoltzTraP2 26.3.1", "known_error": "Without spin–orbit coupling, masses in compounds of Tl, Pb, Bi, Po or At can be far off, and in our tests on two lead chalcogenides were about four times the measured ones or more."}, "notes": ["A carrier's mass is the harmonic mean over directions.", "The distance to the next band is the least at one k-point, among the states within 0.1 eV of the edge.", "Spin–orbit coupling on its heavy atoms can change the masses markedly.", "Coordinates of k are in the reciprocal axes of the conventional cell.", "The remaining notes are on the crystal's structure and ground state.", "Without spin–orbit coupling, a narrow gap in r²SCAN+rVV10 of a compound of Sb, Te, Hg or Tl can be too wide as well as too narrow.", "With spin–orbit coupling a gap in r²SCAN+rVV10 is usually too narrow, so it needn't be nearer the real one than the gap without."], "structure": {"cell": {"a": 7.745, "c": 6.217}, "sites": [["Tl", "4c", 0, 0.5, 0], ["Zn", "2a", 0, 0, 0], ["Ge", "2b", 0, 0, 0.5], ["S", "8i", 0.1556, 0.1556, 0.2669]], "relaxed_in": "r²SCAN+rVV10", "starting_structure": "a guess, made by putting other elements into a structure that a learned potential had relaxed, and scaling its cell"}, "values": {"electron_mass_mₑ": 0.35, "electron_masses_by_direction_mₑ": {"in the ab plane": 0.57, "along c": 0.2}, "electron_density_of_states_mass_mₑ": 0.39, "effective_density_of_conduction_states_at_300_K_per_cm3": 6.1e+18, "conduction_bottom_at": "zone-boundary point k = (1, 0, 0)", "distance_to_the_next_conduction_band_eV": 1.89, "hole_mass_mₑ": 0.73, "hole_masses_by_direction_mₑ": {"in the ab plane": 0.51, "along c": 6.8}, "hole_density_of_states_mass_mₑ": 1.6, "effective_density_of_valence_states_at_300_K_per_cm3": 5e+19, "valence_top_at": "zone-boundary point k = (1, 0, 0)", "distance_to_the_next_valence_band_eV": 0.83}, "ground_state": {"method": "r²SCAN+rVV10", "program": "dft", "energy_above_hull_meV_per_atom": 21, "magnetic_order": "none"}, "run_times": {"this_property": ["r²SCAN+rVV10 single point with band energies, 3 runs (8 atoms, 5×5×5 k-mesh): from 6 s (bands at 1 k-point) to 20 s (bands at 48 k-points) on 4 vCPUs, summing to 45 s.", "r²SCAN+rVV10 single point with band energies, 4 runs (8 atoms, 5×5×5 k-mesh): from 10 s (bands at 102 k-points) to 17 s (bands at 320 k-points) on 16 vCPUs (Intel Xeon), summing to 50 s.", "BoltzTraP2, band interpolation and Boltzmann transport (8 atoms, 2 bands, 348 irreducible k-points): 14 s on 4 vCPUs (AMD EPYC).", "Together these used 17 vCPU-minutes."]}}